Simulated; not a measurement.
{"formula": "TiOCl3", "space_group": "P2_1", "property": "relaxed structure and formation energy", "method": {"name": "r²SCAN+rVV10", "program": "dft", "known_error": "On crystals of molecules or chains in our tests, it missed measured formation enthalpies by 0.07 eV per atom and volumes by 3% on average. Its competing phases and elements may have used any of our builds. Put on one zero, their energies agreed within 0.13 meV per atom in nine of ten, but about one magnetic run in fifty ended in another state."}, "notes": ["DFT took every step of the relaxation. No distortion of lower symmetry was looked for, except any that an order of spins or orbitals brings, so the crystal may be unstable against one.", "The hull is built from a list of measured and predicted phases of these elements, in the same method. Most of those were relaxed by a learned potential and then loosely by DFT, which in a few left the potential's cell as it was.", "In our tests the cohesive energies of 22 transition metals missed by 0.4 eV per atom on average, and a compound carries its elements' errors in proportion.", "A label such as Ti1 counts that element's sites, in the structure's order.", "The gap of a halide in r²SCAN+rVV10 is typically 25 to 35% too narrow, by our tests."], "caution": "Some of these results are doubtful; see the notes after them.", "structure": {"cell": {"a": 3.74, "b": 14.394, "c": 9.02, "beta": 100.79}, "sites": [["Ti", "2a", -0.1409, 0, 0.2141], ["Ti", "2a", 0.5214, 0.534, 0.5194], ["O", "2a", -0.0431, 0.0334, 0.432], ["O", "2a", 0.6206, 0.5187, 0.7413], ["Cl", "2a", -0.2507, 0.0399, -0.0251], ["Cl", "2a", -0.1408, 0.847, 0.2168], ["Cl", "2a", 0.0358, 0.7719, 0.9355], ["Cl", "2a", 0.4573, 0.4109, 0.3757], ["Cl", "2a", 0.116, 0.7094, 0.7456], ["Cl", "2a", 0.4566, 0.665, 0.3932]], "relaxed_in": "r²SCAN+rVV10", "before_relaxation": {"source": "a calculated one from the Alexandria database", "space_group": "P2_1", "cell": {"a": 3.814, "b": 15.459, "c": 10.969, "beta": 97.35}, "sites": [["Ti", "2a", 0.1203, 0, 0.2427], ["Ti", "2a", 0.3055, 0.5654, 0.5552], ["O", "2a", 0.1797, 0.0582, 0.4045], ["O", "2a", 0.366, 0.5132, 0.7204], ["Cl", "2a", 0.0563, 0.064, 0.0633], ["Cl", "2a", 0.1135, 0.8579, 0.2255], ["Cl", "2a", 0.2261, 0.8086, 0.9438], ["Cl", "2a", 0.2464, 0.4806, 0.3943], ["Cl", "2a", 0.2715, 0.7737, 0.7704], ["Cl", "2a", 0.2874, 0.7033, 0.5006]]}}, "values": {"formation_energy_eV_per_atom": -1.975, "energy_above_hull_meV_per_atom": 30, "cohesive_energy_eV_per_atom": 4.31, "band_gap_eV": 2.63, "gap_is_direct": true, "least_direct_gap_eV": 2.63, "density_g_per_cm3": 2.37, "volume_Å3_per_atom": 23.85, "magnetic_order": "none", "dimensions_of_bonding": 1, "is_polar": true, "nearest_neighbours_Å": {"Ti–O": 1.92, "Cl–Cl": 2.01, "Ti–Cl": 2.18}, "neighbours": {"Ti1 and Ti2": "3 O at 1.92 to 1.99 Å and 2 Cl at 2.18 to 2.20 Å", "O1 and O2": "3 Ti at 1.92 to 1.99 Å", "Cl1, Cl2, Cl4 and Cl6": "1 Ti at 2.18 to 2.20 Å", "Cl3 and Cl5": "1 Cl at 2.01 Å"}, "shortest_distances_of_other_pairs_Å": {"Ti–Ti": 3.05}, "lowest_mixture_of_other_formulas": [{"formula": "TiCl4", "space_group": "C2/c", "share_of_atoms": 0.5, "formation_energy_eV_per_atom": -1.897, "structure_is_by_analogy": true}, {"formula": "TiO2", "space_group": "Pbcn", "share_of_atoms": 0.3, "formation_energy_eV_per_atom": -3.38, "structure_is_from": "the Materials Project"}, {"formula": "Cl2", "space_group": "Cmce", "share_of_atoms": 0.2, "formation_energy_eV_per_atom": -0.207, "structure_is_from": "the Materials Project"}], "energy_above_that_mixture_meV_per_atom": 30}, "notes_on_the_results": {"notes": ["The crystal's relaxation moved far from the starting structure.", "Through its 3 O and 2 Cl, each Ti shares edges with 2 Ti, and corners with 2 Ti (Ti–O–Ti 151 to 154°).", "The strongest bonds, judged by their lengths, form chains and separate Cl₂ groups, and the shortest contact between those is Cl–Cl at 2.94 Å.", "Started from a learned potential's guess instead, DFT relaxes the crystal into another form, which isn't clearly lower.", "The formation energy is relative to ω-Ti (lower in r²SCAN+rVV10 than its usual form), O₂ molecules and Cl₂ molecules.", "The TiCl₄ in the mixture lies 12 meV per atom below a measured form, which is in space group P2_1/c (COD 2201249).", "The TiO₂ in the mixture lies 9 meV per atom below its usual form, which is in space group P4_2/mnm (COD 9001681).", "Another structure of this formula, one from Alexandria in space group P2_1 too, lies 2 meV per atom below the crystal, which counts as a tie, and has nearly the same volume.", "No moments survive from a start with parallel spins.", "The band gap is direct, at Γ. The valence bands are as high at the zone-boundary point k = (0, 0, 0.5), to within 0.01 eV. Here k is in the reciprocal axes of the conventional cell."]}, "run_times": {"relaxation_and_ground_state": ["The learned potential PET-MAD, first guess at the structure, which DFT may not use (20 atoms): 18 s on 4 vCPUs (AMD EPYC).", "r²SCAN+rVV10 single point, 2 runs (20 atoms, 16 k-points, spin-polarised): 19 to 26 s each on 16 vCPUs (Intel Xeon).", "r²SCAN+rVV10 relaxation, 7 runs (20 atoms): from 5 s (20 k-points, 2 steps) to 50 s (16 k-points, 15 steps) on 16 vCPUs, summing to 2.8 min.", "r²SCAN+rVV10 single point with band energies, 2 runs (20 atoms, 20 k-points): 17 s (bands at 14 k-points) and 45 s (bands at 88 k-points) on 16 vCPUs (Intel Xeon).", "Together these used 75 vCPU-minutes."]}}